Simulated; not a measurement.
{"formula": "Ba2PdAu", "space_group": "Fm-3m", "property": "relaxed structure and formation energy", "method": {"name": "r²SCAN", "program": "our DFT code", "known_error": "On alloys and other crystals with few anions or none in our tests, it missed measured formation enthalpies by 0.05 eV per atom and volumes by 1.5% on average. Its competing phases and elements may have used any of our builds. Put on one zero, their energies agreed within 0.13 meV per atom in nine of ten, but about one magnetic run in fifty ended in another state."}, "notes": ["A learned potential took the relaxation's first steps, and DFT finished it. No distortion of lower symmetry was looked for, except any that an order of spins or orbitals brings, so the crystal may be unstable against one.", "The values with spin–orbit coupling rest on a further run, with no atom moved. All the others leave it out. In our tests on six compounds, our DFT code and VASP differed by 0.01 eV per atom on average in the coupling's effect on the formation energy.", "The hull is built from a list of measured and predicted phases of these elements, in the same method. Most of those were relaxed by a learned potential and then loosely by DFT, which in a few left the potential's cell as it was.", "In our tests the cohesive energies of 22 transition metals missed by 0.4 eV per atom on average, and a compound carries its elements' errors in proportion.", "The states at the Fermi level are averaged over about 0.1 eV.", "The formation energy is relative to bcc Ba, fcc Pd (ferromagnetic in r²SCAN, unlike the real metal; the moments lower that metal by about 10 meV per Pd atom) and fcc Au."], "caution": "Some of these results are doubtful; see the notes after them.", "structure": {"cell": {"a": 7.851}, "sites": [["Ba", "8c", 0.25, 0.25, 0.25], ["Pd", "4a", 0, 0, 0], ["Au", "4b", 0.5, 0.5, 0.5]], "relaxed_in": "r²SCAN", "before_relaxation": {"source": "a calculated one from the Alexandria database", "space_group": "Fm-3m", "cell": {"a": 7.938}, "sites": [["Ba", "8c", 0.25, 0.25, 0.25], ["Pd", "4a", 0, 0, 0], ["Au", "4b", 0.5, 0.5, 0.5]]}}, "values": {"formation_energy_eV_per_atom": -0.652, "energy_above_hull_meV_per_atom": 40, "cohesive_energy_eV_per_atom": 3.55, "band_gap_eV": 0.0, "states_at_fermi_level_per_eV_per_atom": 0.48, "unenhanced_sommerfeld_coefficient_mJ_per_K2_per_mol_of_atoms": 1.14, "density_g_per_cm3": 7.93, "volume_Å3_per_atom": 30.25, "magnetic_order": "none", "formation_energy_with_spin_orbit_eV_per_atom": -0.64, "band_gap_with_spin_orbit_eV": 0.0, "states_at_fermi_level_with_spin_orbit_per_eV_per_atom": 0.51, "dimensions_of_bonding": 3, "is_polar": false, "nearest_neighbours_Å": {"Ba–Au": 3.4, "Ba–Pd": 3.4}, "neighbours": {"Ba": "4 Pd at 3.40 Å, 4 Au at 3.40 Å and 6 Ba at 3.93 Å", "Pd": "8 Ba at 3.40 Å [cube]", "Au": "8 Ba at 3.40 Å [cube]"}, "shortest_distances_of_other_pairs_Å": {"Pd–Au": 3.93}, "lowest_mixture_of_other_formulas": [{"formula": "BaAu", "space_group": "Pnma", "share_of_atoms": 0.5, "formation_energy_eV_per_atom": -0.789, "structure_is_from": "the Materials Project"}, {"formula": "BaPd", "space_group": "P6_3/mmc", "share_of_atoms": 0.5, "formation_energy_eV_per_atom": -0.589, "structure_is_from": "the Materials Project"}], "energy_above_that_mixture_meV_per_atom": 37}, "notes_on_the_results": {"notes": ["The crystal lies 40 meV per atom above another structure of this formula, one from OQMD in space group P2_1/m. That structure has a formation energy of −0.693 eV per atom and 32.3 Å³ per atom, and is listed with 8 atoms in its primitive cell. On its own mesh of k-points, that structure's gap is zero in r²SCAN.", "The relaxed crystal is itself among the listed phases, one built by analogy.", "No lower state came from starting with parallel spins."]}, "run_times": {"relaxation_and_ground_state": ["The learned potential PET-MAD, first guess at the structure, which DFT may not use (4 atoms): 13 s on 4 vCPUs (AMD EPYC).", "Our DFT code, r²SCAN single point, 4 runs (4 atoms): from 4 s (7×7×7 k-mesh, light settings) to 10 s (7×7×7 k-mesh, spin-polarised, light settings) on 4 vCPUs (Intel Xeon), summing to 28 s.", "Our DFT code, r²SCAN relaxation, 2 runs (4 atoms, 4 steps): 4 s (7×7×7 k-mesh) and 20 s (12×12×12 k-mesh) on 4 vCPUs.", "Our DFT code, r²SCAN single point with band energies (4 atoms, 7×7×7 k-mesh, bands at 72 k-points): 15 s on 4 vCPUs (Intel Xeon).", "Our DFT code, r²SCAN single point with density of states (4 atoms, 11×11×11 k-mesh): 24 s on 4 vCPUs (Intel Xeon).", "Our DFT code, r²SCAN+SOC single point with density of states (4 atoms, 11×11×11 k-mesh): 29 s on 16 vCPUs (Intel Xeon).", "Together these used 15 vCPU-minutes."]}}